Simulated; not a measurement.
{"formula": "ZrVO4F", "space_group": "C2/m", "property": "electronic permittivity and Born charges", "method": {"name": "HSE06 perturbation theory, with the ions held, on the structure from r²SCAN", "program": "dft", "known_error": "In our tests of HSE06 on 19 crystals without moments, the electronic permittivity was typically 2% from the measured one, and at worst 35% too low."}, "notes": ["The indices and the reflectance, at normal incidence, hold well below the gap and above the vibrations, and the polarisability is by Clausius and Mossotti's relation. A single permittivity is a mean over directions, and the single index and the reflectance follow from the mean electronic permittivity. The principal indices are listed lowest first, and the birefringence is their spread.", "Tensors have x along a and y in the plane of a and b, and a Born tensor is that of the atom at its site's listed position, with a row for each direction of the field. An element's sites are numbered in the structure's order.", "The structure's stability wasn't tested in HSE06.", "The remaining notes are on the crystal's structure and ground state.", "In our tests on thirteen oxides of pentavalent V, the gap in r²SCAN was from 13% narrower than the measured one to 30% wider, and more often wider."], "values": {"electronic_permittivity": 3.88, "refractive_index": 1.97, "principal_refractive_indices": [1.922, 1.954, 2.028], "birefringence": 0.106, "reflectance_below_the_gap": 0.106, "electronic_polarisability_Å3_per_formula_unit": 11.0, "electronic_permittivity_tensor": [[3.86, 0, -0.1], [0, 3.69, 0], [-0.1, 0, 4.08]], "born_charges_e": [{"site": "Zr", "mean": 6.23, "tensor": [[6.28, 0, 0.64], [0, 6.14, 0], [0.05, 0, 6.26]]}, {"site": "V", "mean": 4.49, "tensor": [[4.67, 0, -0.56], [0, 3.81, 0], [-0.03, 0, 5.0]]}, {"site": "O1", "mean": -2.17, "tensor": [[-0.76, 0, 0.01], [0, -0.78, 0], [-0.25, 0, -4.99]]}, {"site": "O2", "mean": -2.24, "tensor": [[-4.85, 0, -1.24], [0, -0.72, 0], [-0.86, 0, -1.16]]}, {"site": "O3", "mean": -2.44, "tensor": [[-1.6, 1.22, 0.87], [0.91, -3.83, -1.07], [0.94, -0.6, -1.88]]}, {"site": "F", "mean": -1.43, "tensor": [[-2.14, 0, -0.6], [0, -0.8, 0], [-0.79, 0, -1.35]]}]}, "structure": {"cell": {"a": 9.01, "b": 6.784, "c": 6.507, "beta": 108.56}, "sites": [["Zr", "4i", 0.2148, 0, 0.1036], ["V", "4i", 0.3476, 0, 0.71], ["O", "4i", 0.252, 0, 0.4448], ["O", "4i", 0.4578, 0, 0.2356], ["O", "8j", 0.2061, 0.3087, 0.1509], ["F", "4i", 0.0165, 0, 0.8296]], "relaxed_in": "r²SCAN", "starting_structure": "a calculated one from the Alexandria database"}, "ground_state": {"method": "r²SCAN", "program": "dft", "energy_above_hull_meV_per_atom": 0, "magnetic_order": "none"}, "run_times": {"this_property": ["HSE06 single point (14 atoms, 18 k-points): 9 s on 16 vCPUs (AMD EPYC).", "HSE06 DFPT permittivity and Born charges with their ground state (14 atoms, 18 k-points, further k-points of its own for the field's response): 77 s on 16 vCPUs (Intel Xeon).", "Together these used 23 vCPU-minutes."]}}